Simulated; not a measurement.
{"guest": "O", "face": "tetragonal MoSi₂(110)", "about": "O in place of Si, from the face inwards. That bears on whether it gathers at the face of a growing film of MoSi2, or is buried in it. The face was cut from the crystal with a = 3.22, c = 7.87 Å, with Mo and Si outermost.", "method": "Plane-wave PAW DFT in VASP 6.6.1, with its usual datasets at 450 eV. rev-vdW-DF2 made the structures, from the proposals of the learned potential PET-MAD. RPBE, BEEF-vdW and r²SCAN+rVV10 are single points on those, with all lengths scaled to each one's own lattice. The face is an ideal one, in a small cell with no other defect, and energies are electronic unless they say otherwise. The slab is Mo18Si36, 11.4 Å thick with its lowest 18 atoms held, in a cell of 0.54 nm² by 24.9 Å. Its k-mesh is 3×3 for structures and 5×5 for energies, which are extrapolated from a Gaussian smearing of 0.2 eV, and have a dipole correction. The slab's runs have no spin, and each state was tested for a magnet from one start in rev-vdW-DF2. Against rev-vdW-DF2's, lengths are +0.5% in RPBE, +0.0% in BEEF-vdW, -0.5% in r²SCAN+rVV10. The guest is counted from H2O less H2, in the gas, and the atom that it replaces from solid Si, which needn't be in equilibrium with this compound.", "search": "One Si atom was replaced in each of 3 of its planes. At each site, PET-MAD relaxed 32 starts up to 1.5 Å off the site, and DFT the lowest one or two that stayed within 2.4 Å of it and left the other atoms on theirs. Any structure in which whole planes of the film had slid was set aside, even if lower, since these values are for the unfaulted film. The guest may be lower between the atoms, on top of the face, or where a neighbour has filled the site, none of which is sought here, and nor is any barrier.", "known_errors": ["Our check against measurements, mostly quoted ones, had only lone atoms in pure metals, with no halogen and only two on a lattice site. It added the interstitials' zero-point energies. For the deepest H's energy against the enthalpy of solution in the bulk, in 14 cases (H), rev-vdW-DF2 was off by a mean 0.11 eV (24% of their mean size), and by 21% in the changes between them, which met our mark. The first figure is 42% in RPBE, 52% in BEEF-vdW and 23% in r²SCAN+rVV10. For the face's state against the deepest, beside the enthalpy of segregation, in 15 cases (C, S, Si and H), rev-vdW-DF2 was off by a mean 0.29 eV (23% of their mean size), and by 56% in the changes between them, which missed our mark. The first figure is 25% in RPBE, 25% in BEEF-vdW and 30% in r²SCAN+rVV10. Those on a lattice site were off by 0.70 eV (50%) and 0.75 eV (79%), against measurements that we had marked beforehand as weak.", "In random samples, the differences between a case's states and tops moved by a mean 0.01 eV (1% of their mean size) and at most 0.10 eV, in 174 cases, with two more k-points each way in rev-vdW-DF2. Lone atoms' formation energies then moved by a mean 0.01 eV (1% of their mean size) and at most 0.14 eV, in 171 cases. The Bader charges' grid wasn't tested.", "Our DFT code, a second code with its own datasets, differed on the energies between states and tops by a mean 0.02 eV (1% of their mean size) and at most 0.14 eV, in 122 cases, and in r²SCAN+rVV10 by a mean 0.02 eV (1% of their mean size) and at most 0.15 eV, in 122 cases. It didn't repeat the formation energies.", "On lattice sites, a larger slab moved those differences in rev-vdW-DF2 by a mean 0.11 eV (13% of their mean size) and at most 0.53 eV, in 18 cases, and the formation energies by a mean 0.09 eV (5% of their mean size) and at most 0.59 eV, in 20 cases.", "Between the atoms, a larger slab moved those differences in rev-vdW-DF2 by a mean 0.08 eV (4% of their mean size) and at most 0.37 eV, in 9 cases, and the formation energies by a mean 0.05 eV (4% of their mean size) and at most 0.20 eV, in 9 cases.", "With three times the starts, on the same potential, 1 of 119 states and 1 of 15 tops were new or over 0.05 eV lower."], "sites": [{"site_under_the_outermost_atoms_Å": 0.0, "the_guest_lies": "beside or over the vacancy, rather than in it", "formation_energy_eV": {"rev-vdW-DF2": 0.12, "RPBE": 0.38, "BEEF-vdW": 0.05, "r²SCAN+rVV10": 0.03, "range": "0.35 eV, 241% of their mean size", "signs": "too near zero to tell"}, "energy_over_that_at_4.5_Å_eV": {"rev-vdW-DF2": -3.41, "RPBE": -3.68, "BEEF-vdW": -3.76, "r²SCAN+rVV10": -3.88, "range": "0.47 eV, 13% of their mean size", "signs": "agree"}, "in_rev-vdW-DF2": {"move_off_the_site_Å": 1.65, "height_over_the_clean_face's_outermost_atoms_Å": 0.72, "nearest_neighbours_Å": {"Si": [1.66]}, "bader_charge_e": -1.38, "largest_move_of_a_film_atom_Å": 0.3, "it_and_its_neighbours_Å": "O 0.00 0.00 0.72; Si 0.89 1.14 -0.10"}}, {"site_under_the_outermost_atoms_Å": 2.3, "the_guest_lies": "in the site", "formation_energy_eV": {"rev-vdW-DF2": 3.26, "RPBE": 3.81, "BEEF-vdW": 3.58, "r²SCAN+rVV10": 3.64, "range": "0.55 eV, 15% of their mean size", "signs": "agree"}, "energy_over_that_at_4.5_Å_eV": {"rev-vdW-DF2": -0.27, "RPBE": -0.25, "BEEF-vdW": -0.23, "r²SCAN+rVV10": -0.27, "range": "0.04 eV, 16% of their mean size", "signs": "agree"}, "in_rev-vdW-DF2": {"move_off_the_site_Å": 0.52, "height_over_the_clean_face's_outermost_atoms_Å": -1.95, "nearest_neighbours_Å": {"Mo": [2.05, 2.19], "Si": [2.37]}, "bader_charge_e": -1.02, "largest_move_of_a_film_atom_Å": 0.26, "it_and_its_neighbours_Å": "O 0.00 0.00 -1.95; Mo 0.88 -0.84 -0.30; Mo -0.93 -1.95 -2.30; Si -2.34 0.24 -2.24"}}, {"site_under_the_outermost_atoms_Å": 4.5, "the_guest_lies": "in the site", "formation_energy_eV": {"rev-vdW-DF2": 3.53, "RPBE": 4.07, "BEEF-vdW": 3.81, "r²SCAN+rVV10": 3.91, "range": "0.54 eV, 14% of their mean size", "signs": "agree"}, "in_rev-vdW-DF2": {"move_off_the_site_Å": 0.47, "height_over_the_clean_face's_outermost_atoms_Å": -4.26, "nearest_neighbours_Å": {"Mo": [2.19, 2.22, 2.68], "Si": [2.42, 2.49, 2.66]}, "bader_charge_e": -1.02, "largest_move_of_a_film_atom_Å": 0.19, "it_and_its_neighbours_Å": "O 0.00 0.00 -4.26; Mo 0.86 -0.88 -2.44; Mo -0.98 -1.97 -4.55; Si -2.39 0.19 -4.56; Si -0.42 1.37 -2.23; Si 1.65 -2.06 -4.61; Mo -1.02 2.46 -4.56"}}], "run_times": ["rev-vdW-DF2 single points on a crystal at several volumes in VASP, 2 runs (2 to 3 atoms): 395 to 444 s each on 16 vCPUs (AMD EPYC).", "RPBE single points on a crystal at several volumes in VASP, 2 runs (2 to 3 atoms): 23 to 72 s each on 16 vCPUs (AMD EPYC).", "BEEF-vdW single points on a crystal at several volumes in VASP, 2 runs (2 to 3 atoms): 395 to 454 s each on 16 vCPUs (AMD EPYC).", "r²SCAN+rVV10 single points on a crystal at several volumes in VASP, 2 runs (2 to 3 atoms): 367 to 568 s each on 16 vCPUs (AMD EPYC).", "a search with the learned potential PET-MAD, 4 runs (54 atoms): 50 to 76 s each on 16 vCPUs (AMD EPYC).", "rev-vdW-DF2 relaxation of a slab in VASP, with the learned potential PET-MAD choosing the steps, 7 runs (54 atoms): 353 to 1,601 s each on 16 vCPUs (AMD EPYC, Intel Xeon).", "rev-vdW-DF2 single point on a slab in VASP, with Bader's charges by critic2, 4 runs (54 atoms): 416 to 620 s each on 16 vCPUs (AMD EPYC, Intel Xeon).", "RPBE, BEEF-vdW and r²SCAN+rVV10 single points on a slab in VASP, 4 runs (54 atoms): 1,290 to 2,263 s each on 16 vCPUs (AMD EPYC, Intel Xeon).", "rev-vdW-DF2 test for spin in VASP, 4 runs (54 atoms): 1,038 to 5,185 s each on 16 vCPUs (AMD EPYC, Intel Xeon).", "rev-vdW-DF2 relaxation of a molecule, and its single points in four functionals, in VASP, 2 runs (2 to 3 atoms): 132 to 209 s each on 16 vCPUs (AMD EPYC)."]}